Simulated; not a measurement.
{"formula": "Cs2KIrI6", "space_group": "Fm-3m", "property": "electric field gradients and quadrupole couplings", "method": {"name": "r²SCAN+rVV10", "program": "dft", "known_error": "In our tests on 74 crystals, 83 quadrupole couplings of various elements lay typically 10% from the measured ones, and within 25% four times in five, though small ones can be far off."}, "notes": ["The gradients are for atoms at rest. Vzz is the tensor's principal value of largest size. A coupling is the size of eQVzz/h, for the isotope's tabulated quadrupole moment Q (Stone, IAEA, INDC(NDS)-0833, 2021).", "Spin–orbit coupling is left out, which can move the gradients at and beside Ir and I. In our tests it moved some heavy elements' by next to nothing, and Bi's in Bi₂Se₃ by over half.", "The remaining notes are on the crystal's structure and ground state.", "In our tests on compounds of Rh, Ir, Pd, Pt or Au with oxygen or a halogen, the gap in r²SCAN+rVV10 was typically 30 to 50% narrower than HSE06's, which may itself be too wide.", "With spin–orbit coupling a gap in r²SCAN+rVV10 is usually too narrow, so it needn't be nearer the real one than the gap without."], "values": {"sites": {"Cs": {"Vzz_1e21_V_per_m2": 0.0}, "K": {"Vzz_1e21_V_per_m2": 0.0}, "Ir": {"Vzz_1e21_V_per_m2": 0.0}, "I": {"Vzz_1e21_V_per_m2": 58.7, "asymmetry": 0.0, "Vzz_axis": "along ⟨100⟩ (towards a neighbouring Ir)", "isotope": "127I", "quadrupole_coupling_size_MHz": 977, "highest_NQR_line_MHz": 293}}}, "structure": {"cell": {"a": 11.883}, "sites": [["Cs", "8c", 0.25, 0.25, 0.25], ["K", "4a", 0, 0, 0], ["Ir", "4b", 0.5, 0.5, 0.5], ["I", "24e", 0.2746, 0, 0]], "relaxed_in": "r²SCAN+rVV10", "starting_structure": "a calculated one from the Alexandria database"}, "ground_state": {"method": "r²SCAN+rVV10", "program": "dft", "energy_above_hull_meV_per_atom": 62, "magnetic_order": "none"}, "notes_on_the_results": {"notes": ["Among the atoms of I, Vzz lies along 3 different directions.", "By Löwdin's projections, I's p orbital along the axis of Vzz holds 1.54 electrons, and the two across it 1.90 each on average. These counts move charge from anions to cations, so they compare only between sites with like neighbours, and to about 0.03 electron. In our tests such counts followed large changes of a gradient, but not always those of about 10%."]}, "run_times": {"this_property": ["r²SCAN+rVV10 single point with electric field gradients (10 atoms, 5×5×5 k-mesh): 23 s on 4 vCPUs (Intel Xeon).", "r²SCAN+rVV10 single point (10 atoms, 5×5×5 k-mesh): 31 s on 4 vCPUs (Intel Xeon).", "Together these used 3.6 vCPU-minutes."]}}